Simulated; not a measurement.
{"material": "amorphous Ga₂₈Te₆₆Se₆", "nominal_atomic_percent": {"Ga": 28.0, "Se": 6.0, "Te": 66.0}, "how_its_cells_were_made": "A learned potential (a NEP) cooled 6 melts of about 100 atoms (starting temperature 1200 K) at 0.7 K/ps, under 0.3 GPa, and another, PET-MAD, annealed them. VASP, in r²SCAN+rVV10 without spin, then relaxed each glass's atoms and volume at 0 K. The melts were cooled under a load, which was chosen to bring six trial glasses near their measured densities. So fast a quench leaves more disorder than a real glass has, and the composition may really crystallise or unmix.", "cell": "Number 3 of 6. One cell's values scatter about the glass's.", "atoms_in_the_cell": {"Ga": 28, "Se": 6, "Te": 66}, "structure": {"method": "A learned potential's quench, last relaxed in r²SCAN+rVV10 by our DFT code.", "cubic_cell_side_angstrom": 14.948, "positions_angstrom": {"Ga": [[8.39, 9.9, 12.88], [4.24, 8.83, 6.91], [2.73, 5.04, 13.04], [14.03, 12.29, 10.82], [8.89, 11.36, 5.77], [9.88, 6.86, 12.8], [10.12, 3.73, 2.95], [1.46, 10.85, 8.75], [13.99, 13.59, 14.39], [2.86, 2.99, 9.11], [9.19, 12.73, 0.23], [13.31, 2.2, 3.91], [11.59, 8.99, 4.83], [8.2, 1.17, 13.78], [6.23, 2.68, 6.8], [7.88, 14.57, 5.79], [1.83, 1.84, 5.31], [14.63, 3.74, 8.56], [12.71, 11.92, 7.28], [6.0, 12.88, 13.1], [11.98, 5.54, 9.51], [1.54, 0.42, 2.06], [0.91, 14.67, 8.48], [2.8, 11.99, 0.39], [12.15, 5.15, 5.84], [13.44, 5.66, 2.32], [13.71, 5.5, 12.45], [0.97, 7.81, 14.56]], "Se": [[8.38, 12.36, 12.86], [12.29, 3.65, 7.85], [3.02, 7.38, 13.4], [14.03, 4.5, 4.4], [14.64, 0.77, 5.21], [1.4, 12.95, 10.11]], "Te": [[1.74, 14.3, 14.51], [4.7, 2.01, 12.46], [14.02, 11.33, 13.19], [0.69, 1.83, 10.14], [11.73, 4.34, 0.88], [13.8, 10.31, 9.04], [13.32, 14.48, 7.72], [8.6, 2.94, 7.95], [10.75, 10.75, 0.72], [11.2, 4.66, 11.87], [12.9, 7.56, 6.7], [13.61, 7.84, 13.45], [10.87, 1.67, 4.32], [10.18, 0.23, 0.35], [8.65, 0.62, 11.28], [10.71, 7.52, 8.47], [10.01, 6.83, 0.54], [2.56, 10.84, 6.39], [2.95, 14.8, 6.74], [10.18, 12.0, 7.95], [9.85, 5.55, 4.76], [7.33, 12.78, 2.09], [7.02, 12.13, 9.31], [13.12, 13.76, 1.92], [6.64, 8.92, 8.45], [14.02, 1.41, 1.48], [7.02, 2.68, 10.49], [5.83, 0.18, 14.53], [3.58, 9.0, 2.54], [4.87, 10.85, 14.26], [7.63, 3.36, 1.94], [8.39, 9.27, 0.55], [7.29, 6.34, 12.14], [6.27, 8.81, 11.62], [10.51, 9.1, 11.7], [3.84, 12.45, 2.78], [12.34, 14.24, 10.41], [2.93, 2.41, 3.04], [6.43, 12.35, 6.57], [12.94, 11.28, 4.78], [0.17, 9.08, 4.51], [14.59, 5.99, 9.96], [0.43, 3.88, 13.68], [3.99, 4.62, 10.75], [12.98, 8.24, 2.63], [8.3, 3.73, 14.22], [1.45, 13.35, 3.77], [0.97, 5.59, 1.27], [4.82, 12.99, 10.74], [2.02, 6.95, 3.75], [9.35, 13.27, 3.95], [9.03, 8.99, 4.83], [6.51, 5.85, 3.09], [9.45, 0.18, 7.78], [4.95, 6.64, 0.82], [6.3, 1.28, 4.65], [2.75, 7.29, 8.39], [4.75, 1.2, 8.61], [7.35, 6.31, 7.89], [5.2, 5.07, 6.67], [2.65, 9.21, 10.33], [5.59, 8.53, 4.64], [4.44, 3.88, 14.68], [12.18, 0.32, 13.23], [1.74, 4.02, 6.9], [1.07, 10.05, 1.03]]}}, "density": {"method": "The volume that VASP's r²SCAN+rVV10 gave after the learned potential's quench.", "known_error": "It was about 4% under the measured density in 32 chalcogenide glasses and films.", "g_per_cm3": 5.39}, "thermal_conductivity": {"method": "Calculated by the harmonic theory of Allen and Feldman, in r²SCAN+rVV10 without spin, by our plane-wave PAW DFT code. That relaxed the cell's atoms again at its volume, to 0.003 eV/Å, and found its force constants by perturbation theory, at 420 eV and Γ. They were interpolated to 4×4×4 wavevectors. The long-ranged forces of the Born charges are left out in this cell, where the filled and empty levels at that k-point, which may be a defect's, lie within 0.5 eV, and the levels there are smeared by 0.05 eV. A mode's diffusivity sums its couplings to the others by the heat flux, and we gave that sum's delta function a Gaussian's standard deviation of 0.32 meV, which is four spacings of the lower half of the modes. The modes have Bose–Einstein statistics, and the structure is frozen at every temperature. Anharmonicity, the long free paths of sound waves, any electrons' heat and a film's interfaces are left out.", "known_error": "It usually reads low, and it failed its check on changes. For about 35 chalcogenide glasses and films at room temperature, it gave a median of about 0.75 of the measured value, and 0.6 to 1.15 for eight in ten. Most bulk selenides read about 0.7, as did Ge₂Sb₂Te₅, the best-measured film, while one laboratory's films and two Te-rich glasses mostly read high. It followed the changes among bulk Ge–Ga–Se glasses, but among like tellurides it did worse than assuming none. Other temperatures are unchecked, and many such glasses soften or crystallise below 600 K.", "at_300_k_w_per_m_k": 0.139, "along_x_y_and_z_at_300_k_w_per_m_k": [0.137, 0.136, 0.144], "by_temperature_w_per_m_k": {"100 K": 0.13, "150 K": 0.135, "200 K": 0.137, "250 K": 0.138, "300 K": 0.139, "400 K": 0.14, "500 K": 0.14, "600 K": 0.14}}, "run_times": ["r²SCAN+rVV10 relaxation, perturbation theory and Allen–Feldman sums in our DFT code (100 atoms): 4,329 s on 16 vCPUs (AMD EPYC)."]}